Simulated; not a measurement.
{"formula": "ZrAsH", "space_group": "P-6m2", "property": "relaxed structure and formation energy", "method": {"name": "r²SCAN", "program": "dft", "known_error": "On compounds other than oxides and halides in our tests, it missed measured formation enthalpies by 0.06 eV per atom and volumes by 1.6% on average. Its competing phases and elements may have used any of our builds. Put on one zero, their energies agreed within 0.13 meV per atom in nine of ten, but about one magnetic run in fifty ended in another state."}, "notes": ["A learned potential took the relaxation's first steps, and DFT finished it. No distortion of lower symmetry was looked for, except any that an order of spins or orbitals brings, so the crystal may be unstable against one.", "The hull is built from a list of measured and predicted phases of these elements, in the same method. Most of those were relaxed by a learned potential and then loosely by DFT, which in a few left the potential's cell as it was.", "In our tests the cohesive energies of 22 transition metals missed by 0.4 eV per atom on average, and a compound carries its elements' errors in proportion.", "The formation energy leaves out zero-point energy, which matters with so much hydrogen.", "The formation energy is relative to ω-Zr (lower in r²SCAN than its usual form), black As (not its usual form) and H₂ molecules.", "Our list of phases has no other structure of this formula, so none was compared."], "caution": "Some of these results are doubtful; see the notes after them.", "structure": {"cell": {"a": 3.635, "c": 3.648}, "sites": [["Zr", "1a", 0, 0, 0], ["As", "1d", "1/3", "2/3", 0.5], ["H", "1e", "2/3", "1/3", 0]], "relaxed_in": "r²SCAN", "before_relaxation": {"source": "a calculated one from the Alexandria database", "space_group": "P-6m2", "cell": {"a": 3.642, "c": 3.661}, "sites": [["Zr", "1a", 0, 0, 0], ["As", "1d", "1/3", "2/3", 0.5], ["H", "1e", "2/3", "1/3", 0]]}}, "values": {"formation_energy_eV_per_atom": -1.07, "energy_above_hull_meV_per_atom": 0, "cohesive_energy_eV_per_atom": 4.7, "band_gap_eV": 0.0, "states_at_fermi_level_per_eV_per_atom": 0.003, "unenhanced_sommerfeld_coefficient_mJ_per_K2_per_mol_of_atoms": 0.006, "density_g_per_cm3": 6.65, "volume_Å3_per_atom": 13.91, "magnetic_order": "none", "dimensions_of_bonding": 3, "is_polar": false, "nearest_neighbours_Å": {"Zr–H": 2.1, "Zr–As": 2.78}, "neighbours": {"Zr": "3 H at 2.10 Å and 6 As at 2.78 Å", "As": "6 Zr at 2.78 Å", "H": "3 Zr at 2.10 Å"}, "shortest_distances_of_other_pairs_Å": {"Zr–Zr": 3.63}, "lowest_mixture_of_other_formulas": [{"formula": "ZrAs", "space_group": "P6_3/mmc", "share_of_atoms": 0.667, "formation_energy_eV_per_atom": -1.332, "structure_is_from": "the Materials Project"}, {"formula": "H2", "share_of_atoms": 0.333}], "energy_above_that_mixture_meV_per_atom": -182}, "notes_on_the_results": {"notes": ["The states at the Fermi level are averaged over about 0.1 eV. The mesh of k-points doesn't resolve so few, so they and the Sommerfeld coefficient are only rough.", "Through its 6 As and 3 H, Zr shares faces with 8 Zr, and corners with 12 Zr.", "The relaxed crystal is itself among the listed phases, one from Alexandria.", "No lower state came from starting with parallel spins.", "Any gap is under 0.05 eV, as the valence and conduction bands touch or nearly do.", "Its bands, in r²SCAN, touch or overlap only slightly, and that functional can close a real gap."]}, "run_times": {"relaxation_and_ground_state": ["The learned potential PET-MAD, first guess at the structure, which DFT may not use (3 atoms): 15 s on 4 vCPUs (AMD EPYC).", "r²SCAN single point, 4 runs (3 atoms): from 2 s (10×10×10 k-mesh, light settings) to 6 s (10×10×10 k-mesh, spin-polarised, light settings) on 4 vCPUs, summing to 17 s.", "r²SCAN relaxation (3 atoms, 10×10×10 k-mesh, 5 steps): 6 s on 4 vCPUs (Intel Xeon Platinum 8488C).", "r²SCAN relaxation (3 atoms, 18×18×18 k-mesh, 4 steps): 5 s on 16 vCPUs (AMD EPYC).", "r²SCAN single point with band energies, 2 runs (3 atoms, 11×11×11 k-mesh): 4 s (bands at 4 k-points) and 9 s (bands at 370 k-points) on 4 vCPUs.", "r²SCAN single point with band energies (3 atoms, 11×11×11 k-mesh, bands at 1,208 k-points): 3 s on one H100 GPU.", "Together these used 4.7 vCPU-minutes and 3 s of an H100."]}}